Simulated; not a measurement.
{"formula": "Li2BaGeTeS3", "space_group": "Cm", "property": "spin–orbit splittings at the band edges", "method": {"name": "r²SCAN with spin–orbit coupling", "program": "dft", "known_error": "In our tests on 11 semiconductors with no atom heavier than tellurium, r²SCAN's split-off energies were typically 5% under the measured ones (in Carrier and Wei, arXiv:cond-mat/0403409), while its gaps are usually too narrow, and its spin splittings have had only one test against measurement (Sakano et al., arXiv:1205.3005)."}, "notes": ["The bands, and so the gap, were made self-consistent with spin–orbit coupling, with no atom moved.", "Coordinates of k are in the reciprocal axes of the conventional cell.", "The remaining notes are on the crystal's structure and ground state.", "The gap in r²SCAN+rVV10 is typically 20 to 30% too narrow, by our tests."], "values": {"r²SCAN_gap_without_the_coupling_eV": 1.83, "r²SCAN_gap_with_the_coupling_eV": 1.8, "valence_top_at": "near k = (1, 0.04, −0.5)", "conduction_bottom_at": "zone-boundary point k = (1, 0, −0.5)", "valence_spin_splitting_meV": 12, "valence_spin_splitting_coefficient_α_eV_Å": 0.21, "conduction_spin_splitting_meV": 0, "conduction_spin_splitting_coefficient_α_eV_Å": 0.14}, "structure": {"cell": {"a": 8.335, "b": 9.356, "c": 6.422, "beta": 128.53}, "sites": [["Li", "4b", 0, 0.2282, 0], ["Ba", "2a", 0.4902, 0, 0.5277], ["Ge", "2a", 0.9379, 0, 0.46], ["Te", "2a", 0.3093, 0, 0.8905], ["S", "2a", 0.9265, 0, 0.105], ["S", "4b", 0.2931, 0.3063, 0.4779]], "relaxed_in": "r²SCAN+rVV10", "starting_structure": "a calculated one from the Open Quantum Materials Database"}, "ground_state": {"method": "r²SCAN+rVV10", "program": "dft", "energy_above_hull_meV_per_atom": 31, "magnetic_order": "none"}, "notes_on_the_results": {"notes": ["Without the coupling, neither edge is a threefold level that lies clear of the other bands, so no split-off energy is given.", "Spins at the valence edge: the band's two branches lie 12 meV apart. The edge lies 0.028 Å⁻¹ from the zone-boundary point k = (1, 0, −0.5), where time reversal makes them meet, and 2.7 meV higher than the band there. Near that point they part by 2αk, with a linear coefficient α of 0.21 eV Å along [0 1 0] and next to nothing across it. The spins keep mostly to one axis, roughly along [2 0 3]. Their component along it makes up 96% of their squared length, with each direction of k weighted by its splitting squared. Rashba's pattern makes up 57% of the spins' squared length, with the same weights.", "Spins at the conduction edge: the band's two branches lie within 1 meV of each other. Near the zone-boundary point k = (1, 0, −0.5) they part by 2αk, with a linear coefficient α of 0.14 eV Å roughly along [0 0 1], 0.12 along [0 1 0], and next to nothing at right angles to both. The spins circle round the point at right angles to k, in Rashba's pattern. Their component along any one axis makes up at most 60% of their squared length, with each direction of k weighted by its splitting squared. Rashba's pattern makes up 88% of the spins' squared length, with the same weights."]}, "run_times": {"this_property": ["r²SCAN single point, 2 runs (8 atoms): 9 s (48 k-points) and 23 s (192 k-points) on 4 vCPUs (Intel Xeon).", "r²SCAN single point with band energies, 2 runs (8 atoms, 48 k-points): 11 s (bands at 5 k-points) and 22 s (bands at 89 k-points) on 4 vCPUs (Intel Xeon).", "r²SCAN+SOC single point with band energies (8 atoms, 48 k-points, with a search for the band edges over many further k-points): 33 s on 16 vCPUs (Intel Xeon).", "Together these used 13 vCPU-minutes."]}}